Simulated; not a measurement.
{"what": "The passage of one Cs atom through graphene with a divacancy whose 4 rim atoms are replaced by N.", "series": ["Metals through graphene with a divacancy whose 4 rim atoms are replaced by N (the metal changes)", "Cs through openings in graphene (the opening changes)"], "method": "Plane-wave PAW DFT in our DFT code, with a smooth cutoff about 510 eV, Gaussian smearing of 0.05 eV, a dipole correction and a search for lower electronic states at each minimum and top. Structures, and every value that names no other method, are from r²SCAN+rVV10 on a shifted 2×2 k-mesh, at its own lattice constant. The values of HSE06+rVV10, rev-vdW-DF2, RPBE are single points at those structures, and not their own minima or saddles. HSE06's rVV10 has our DFT code's own fitted damping. RPBE has no dispersion. Each value under energies includes the change that r²SCAN+rVV10 gave on a shifted 4×4 k-mesh. The periodic cell is neutral, with one guest, and the sheet free-standing, with no substrate, metal film or field. Energies are static, with no zero-point or thermal terms, and with collinear spin and no spin–orbit coupling.", "search": "The learned potential PET-MAD-S 1.6 proposed the structures: it dropped the atom on up to ten spots of each face (or of one, where they're alike) and put it at 16 random places in the sheet, all within 2.5 Å of the defect's middle, and relaxed 15 ways through, of which 2 had their minima relaxed in DFT. The minima and tops given here were then relaxed in r²SCAN+rVV10, with every atom free and the cell fixed, the tops by a climbing elastic band. The atom was also dropped into the widest channel in r²SCAN+rVV10 itself. The path is the lowest over all those hops, which may be joined through copies by symmetry. Hops that looked far lower than the highest weren't climbed. No path was tried on which the atom stays behind in place of one of the sheet's, so a lower route may exist.", "lab_check": "The barriers are unchecked, as we found no measured one for a metal's passage through a known opening. Against related measurements, mostly on supported sheets or bulk crystals, r²SCAN+rVV10 missed two of our marks. Taking a top under the free atom's energy plus 0.3 eV as passable, it gave 4 of 5 reported outcomes (3 of them inferred with DFT's help), but not the only one that was blocked, Au at bilayer silica. For K on graphene it gave a binding 46% (0.46 eV) stronger, and a height just over 7% lower, than those on graphite, against marks of 25% and 7%. It met our marks on 6 bond lengths in graphene's holes (1.2% off on average; 4 are EXAFS fits of N-doped carbon powders) and on adatoms' sites and magnetism (5 of 6 right, but not Co's site).", "known_errors": "The search can miss a lower path or minimum. A second one, with other random starts and twice the effort, moved 5 of 58 random cases' barriers by over 0.1 eV: one down by 0.4 eV (53%), and four up by 8 to 14%. Another learned potential led DFT to a barrier over 0.1 eV lower in 2 of 27 (by 4 to 5%), and to such a deeper minimum in 1 of 28 (by 7% of its binding). Cells about twice as large moved 10 barriers by 0.05 eV on average (1.5% of their mean, but 45% of the smallest), and their binding energies by up to 7%, though the cases that depend most on the k-mesh weren't among them. In 4 cases VASP, on the same structures, differed by up to 0.02 eV in the barrier (at most 8%) and up to 0.13 eV in the binding energy (29% of that one).", "definitions": "A minimum counts if the guest has pulled none of the sheet's atoms from its place and lies within 3.3 Å of the defect's axis, or else only where no other was found. A landing is the lowest such one that an atom dropped from that side relaxed into, which can lie within the sheet, or at which the proposed paths stopped at over 0.5 Å from the middle on that side, if the way from there has the same top. A barrier is the path's top over that landing, so it leaves out the energy to get away again afterwards. The binding energy is the free atom's and the empty sheet's, less that of the deepest minimum that counts, which needn't lie on the path. A height is over the sheet's middle plane, as that lies about the atom. The solid metal is bcc Cs.", "empty_sheet": {"cell": "C66N4", "unstrained_lattice_constant_A": 2.455, "faces_are_alike": true, "widest_straight_channel_radius_to_the_nuclei_A": 1.92, "buckling_A": 0.3, "cell_moment_muB": {"r²SCAN+rVV10": 0.0, "HSE06+rVV10": 0.0, "rev-vdW-DF2": 0.0, "RPBE": 0.0}, "work_function_of_the_upper_face_eV": 4.51, "about": "This is the lowest form that was found from starts near the plain cut. One whose atoms have hopped to other sites could be lower.", "largest_move_as_the_opening_relaxed_A": 0.17}, "free_atom_moment_muB": {"r²SCAN+rVV10": 1.0, "HSE06+rVV10": 1.0, "rev-vdW-DF2": 1.0, "RPBE": 1.0}, "energies": {"barrier_from_above_eV": {"r²SCAN+rVV10": 8.32, "HSE06+rVV10": 8.43, "rev-vdW-DF2": 7.7, "RPBE": 7.72}, "binding_energy_eV": {"r²SCAN+rVV10": 3.41, "HSE06+rVV10": 3.33, "rev-vdW-DF2": 3.13, "RPBE": 2.52}, "top_over_the_free_atom_eV": {"r²SCAN+rVV10": 4.91, "HSE06+rVV10": 5.1, "rev-vdW-DF2": 4.57, "RPBE": 5.2}, "deepest_minimum_over_the_solid_metal_eV": {"r²SCAN+rVV10": -2.63}, "top_over_the_solid_metal_eV": {"r²SCAN+rVV10": 5.69}, "deepest_minimum_over_an_adatom_on_the_perfect_sheet_eV": {"r²SCAN+rVV10": -1.67, "HSE06+rVV10": -1.68, "rev-vdW-DF2": -1.6, "RPBE": -1.43}, "top_over_an_adatom_on_the_perfect_sheet_eV": {"r²SCAN+rVV10": 6.66, "HSE06+rVV10": 6.75, "rev-vdW-DF2": 6.1, "RPBE": 6.29}}, "agreement": {"barrier_from_above": "The 4 functionals span 0.73 eV (9% of r²SCAN+rVV10's value), and agree on the sign.", "binding_energy": "The 4 functionals span 0.89 eV (26% of r²SCAN+rVV10's value), and agree on the sign.", "top_over_the_free_atom": "The 4 functionals span 0.63 eV (13% of r²SCAN+rVV10's value), and agree on the sign."}, "rates": {"about": "log₁₀ of the passages a second of an atom at the upper landing, by Arrhenius's law with an assumed, and not calculated, attempt frequency of 10¹³ per second. It leaves out getting away on the far side, and the atom's leaving by easier ways.", "at_100_C": {"r²SCAN+rVV10": -99.4, "HSE06+rVV10": -100.9, "rev-vdW-DF2": -91.0, "RPBE": -91.3, "spread_in_decades": 9.9}, "at_400_C": {"r²SCAN+rVV10": -49.3, "HSE06+rVV10": -50.1, "rev-vdW-DF2": -44.6, "RPBE": -44.8, "spread_in_decades": 5.5}}, "landing_from_above": {"height_A": 2.26, "nearest_neighbours_A": {"N": [2.92, 2.92, 2.92, 2.92]}, "guest_hirshfeld_moment_muB": 0.01, "guest_bader_charge_e": 0.87, "largest_move_of_a_sheet_atom_A": 0.31, "cell_moment_muB": {"r²SCAN+rVV10": 0.99, "HSE06+rVV10": 1.0, "rev-vdW-DF2": 0.43, "RPBE": 0.7}, "about_the_moments": "On the finer k-mesh r²SCAN+rVV10 gives the cell 0.39 μB, so these moments, and the splitting of any levels, come partly from the coarser one.", "work_function_of_the_upper_face_eV": 3.2}, "top_of_the_path": {"height_A": -0.0, "nearest_neighbours_A": {"N": [2.43, 2.43, 2.43, 2.43], "C": [2.87, 2.87, 2.87, 2.87, 3.09, 3.1, 3.1, 3.1]}, "guest_hirshfeld_moment_muB": 0.09, "guest_bader_charge_e": 0.9, "largest_move_of_a_sheet_atom_A": 1.3, "cell_moment_muB": {"r²SCAN+rVV10": 1.0, "HSE06+rVV10": 1.0, "rev-vdW-DF2": 0.98, "RPBE": 0.99}, "work_function_of_the_upper_face_eV": 4.26, "energy_of_bending_the_sheet_alone_eV": 4.98}, "path": {"about": "From above to below, in r²SCAN+rVV10, without the finer mesh. Energies count from the landing from above, and the images' include the smearing's entropy.", "steps": [{"minimum_eV": 0.0, "height_A": 2.26, "nearest_neighbours_A": {"N": [2.92, 2.92, 2.92, 2.92]}}, {"hop": "climbed", "top_eV": 8.31, "images_height_A": [2.26, 2.24, 2.23, 1.49, -0.0, -1.47, -2.22, -2.24, -2.26], "images_eV": [0.0, 0.07, 0.63, 3.53, 8.31, 3.61, 0.66, 0.07, 0.0], "images_cell_moment_muB": [1.0, 1.0, 1.0, 1.0, 1.0, 1.0, 1.0, 1.0, 1.0]}, {"minimum_eV": 0.0, "height_A": -2.26, "nearest_neighbours_A": {"N": [2.92, 2.92, 2.92, 2.92]}}], "crosses_this_far_from_the_axis_A": 0.0, "higher_paths_tops_eV": [8.6]}, "structures": {"about": "Cartesian positions in Å, from r²SCAN+rVV10, of the guest and of 24 of the sheet's atoms about its way.", "cell": [[14.728, 0.0, 0.0], [-7.364, 12.755, 0.0], [0.0, 0.0, 14.0]], "empty": ["C -1.75 2.47 -0.07", "N -0.57 1.83 -0.15", "C -1.82 3.90 -0.04", "C 1.82 -3.90 0.04", "N 0.57 -1.83 0.15", "C 1.75 -2.47 0.06", "N 1.87 0.43 -0.15", "C 3.02 -0.27 -0.07", "C 0.58 2.49 -0.12", "C 1.87 1.75 -0.12", "C 0.62 3.91 -0.06", "C 2.99 -1.72 0.00", "C 4.29 0.38 -0.04", "C 3.08 2.50 -0.06", "C 4.30 1.79 -0.04", "C -4.29 -0.38 0.04", "C -3.08 -2.50 0.06", "C -3.02 0.27 0.06", "N -1.87 -0.43 0.15", "C -2.99 1.72 0.00", "C -0.62 -3.91 0.06", "C 0.60 -4.62 0.04", "C -1.87 -1.75 0.12", "C -0.58 -2.49 0.12"], "landing_from_above": ["Cs 0.00 -0.01 2.35", "C -1.75 2.48 0.09", "N -0.56 1.84 0.16", "C -1.81 3.90 0.02", "C 1.82 -3.90 0.02", "N 0.56 -1.84 0.14", "C 1.75 -2.48 0.09", "N 1.87 0.44 0.16", "C 3.02 -0.27 0.09", "C 0.60 2.51 0.07", "C 1.87 1.77 0.07", "C 0.63 3.92 -0.01", "C 2.99 -1.72 0.10", "C 4.29 0.38 0.02", "C 3.08 2.50 -0.01", "C 4.31 1.79 -0.02", "C -4.29 -0.38 0.01", "C -3.08 -2.50 -0.02", "C -3.02 0.27 0.09", "N -1.87 -0.44 0.14", "C -2.99 1.72 0.10", "C -0.63 -3.92 -0.02", "C 0.60 -4.62 -0.02", "C -1.87 -1.77 0.06", "C -0.60 -2.51 0.06"], "top_of_the_path": ["Cs 0.00 0.00 0.00", "C -1.75 2.51 0.48", "N -0.63 2.06 1.12", "C -1.82 3.93 0.33", "C 1.82 -3.93 -0.33", "N 0.63 -2.06 -1.13", "C 1.75 -2.51 -0.49", "N 2.10 0.48 1.12", "C 3.05 -0.26 0.48", "C 0.62 2.61 1.01", "C 1.95 1.84 1.01", "C 0.65 3.97 0.61", "C 2.93 -1.69 0.00", "C 4.31 0.39 0.33", "C 3.11 2.55 0.61", "C 4.33 1.81 0.42", "C -4.31 -0.39 -0.33", "C -3.11 -2.55 -0.61", "C -3.05 0.26 -0.49", "N -2.10 -0.48 -1.13", "C -2.93 1.69 0.00", "C -0.65 -3.97 -0.61", "C 0.60 -4.65 -0.42", "C -1.95 -1.84 -1.01", "C -0.62 -2.61 -1.01"]}, "run_times": ["relaxation with r²SCAN+rVV10 in our DFT code (2 atoms): 4 s on 8 vCPUs (AMD EPYC).", "starting structures, relaxed by the learned potential PET-MAD-S 1.6 (70 atoms): 80 s on 4 vCPUs (AMD EPYC).", "r²SCAN+rVV10 relaxations in our DFT code, with searches for lower electronic states, 7 runs (70 to 71 atoms): 123 to 630 s each on 16 vCPUs (AMD EPYC, Intel Xeon).", "a search for resting places and paths, by the learned potential PET-MAD-S 1.6 (71 atoms): 381 s on 8 vCPUs (Intel Xeon).", "r²SCAN+rVV10 climbing elastic band in our DFT code, with a search for lower electronic states at its top, 2 runs (71 atoms): 1,266 to 1,883 s each on 16 vCPUs (AMD EPYC, Intel Xeon).", "single points in our DFT code, with searches for lower electronic states, by r²SCAN+rVV10, rev-vdW-DF2, RPBE, 4 runs (1 to 71 atoms): 53 to 1,443 s each on 16 vCPUs (AMD EPYC, Intel Xeon).", "HSE06+rVV10 single point in our DFT code, started from r²SCAN+rVV10's, with searches for lower electronic states, 2 runs (71 atoms): 37 to 55 s each on one H100.", "single points in our DFT code, with searches for lower electronic states, by r²SCAN+rVV10 (70 atoms): 116 s on 16 vCPUs (AMD EPYC).", "HSE06+rVV10 single point in our DFT code, started from r²SCAN+rVV10's, with searches for lower electronic states, 2 runs (1 to 70 atoms): 12 to 43 s each on one H200.", "r²SCAN+rVV10 relaxation of the solid metal in our DFT code (1 atoms): 27 s on 8 vCPUs (AMD EPYC)."]}